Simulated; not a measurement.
{"formula": "LaTi2Al20", "space_group": "Fd-3m", "property": "relaxed structure and ground state", "method": {"name": "rev-vdW-DF2", "program": "VASP 6.6.1", "in_general": "The crystal is relaxed with density functional theory in VASP, a plane-wave PAW code, using rev-vdW-DF2, a nonlocal van der Waals functional, with spin. DFT starts from a learned potential's guess (PET-MAD or PET-OMat) where that lies near the starting structure, and from the starting structure too where the guess goes far. A few collinear magnetic orders are tried wherever a moment survives, and the relaxation keeps the starting symmetry unless such an order lowers it. All this is at 0 K, for perfectly ordered crystals, without zero-point energy, spin–orbit coupling or a Hubbard U. VASP gives the energies, forces and stresses, and our own optimiser moves the atoms and the cell, with the stress corrected for the finite cutoff."}, "values": {"volume_Å3_per_atom": 17.34, "density_g_per_cm3": 3.22, "formation_energy_eV_per_atom": -0.259, "band_gap_eV": 0.0, "magnetic_order": "none"}, "structure": {"origin_choice": 2, "cell": {"a": 14.722}, "sites": [["La", "8a", 0.125, 0.125, 0.125], ["Ti", "16d", 0.5, 0.5, 0.5], ["Al", "16c", 0, 0, 0], ["Al", "48f", 0.4865, 0.125, 0.125], ["Al", "96g", 0.059, 0.059, 0.3252]], "relaxed_in": "rev-vdW-DF2", "starting_structure": "a measured one from the Crystallography Open Database", "before_relaxation": {"space_group": "Fd-3m", "origin_choice": 2, "cell": {"a": 14.771}, "sites": [["La", "8a", 0.125, 0.125, 0.125], ["Ti", "16d", 0.5, 0.5, 0.5], ["Al", "16c", 0, 0, 0], ["Al", "48f", 0.4871, 0.125, 0.125], ["Al", "96g", 0.0591, 0.0591, 0.3256]]}}, "measured": ["Measured at 298 K: a = 14.771 Å (Kangas et al., Journal of Solid State Chemistry, 2012; COD 1562862). The relaxed volume is 1.0% smaller. In the measured cell, the relaxed fractional coordinates put every atom within 0.01 Å of its measured place."], "notes_on_the_results": {"notes": ["Relaxed LaTi₂Al₂₀: space group Fd-3m, 46 atoms in the primitive cell, 17.34 Å³ per atom, 3.22 g/cm³", "Neighbours: La has 16 Al (4 at 3.19 and 12 at 3.25 Å). Ti has 12 Al (6 at 2.61 and 6 at 2.85 Å) [icosahedron]. Al1 has 12 Al at 3.14 Å and 2 La at 3.19 Å. Al2 has 2 Ti at 2.61 Å and 10 Al (2 at 2.74, 4 at 2.88 and 4 at 2.89 Å). Al3 has 10 Al at 2.74 to 3.14 Å, 1 Ti at 2.85 Å and 1 La at 3.25 Å.", "Formation energy: −0.259 eV per atom, from double hcp La (space group P6_3/mmc), ω-Ti (space group P6/mmm; rev-vdW-DF2 puts this form 11 meV per atom lower than hcp Ti) and fcc Al (space group Fm-3m).", "Magnetism: no moments survive from a start with parallel spins.", "Band gap (rev-vdW-DF2): none, so it is a metal. The density of states at the Fermi level, averaged over about 0.1 eV, is 0.31 per eV per atom."]}, "run_times": {"this_calculation": ["The learned potential PET-MAD, first guess at the structure, which DFT may not use (46 atoms): 7 s on 4 vCPUs (AMD EPYC).", "VASP, rev-vdW-DF2 single point, 2 runs (46 atoms): 1.8 min (2×2×2 k-mesh, spin-polarised, light settings) and 3.4 min (4×4×4 k-mesh) on 32 vCPUs.", "The learned potential PET-OMat, finite-difference Hessian to precondition DFT's relaxation (46 atoms): 8 s on 4 vCPUs (Intel Xeon).", "VASP, rev-vdW-DF2 relaxation (46 atoms, 3×3×3 k-mesh, 3 steps): 4.7 min on 32 vCPUs (Intel Xeon).", "VASP, rev-vdW-DF2 single point with band energies (46 atoms, 4×4×4 k-mesh, bands at 22 k-points): 8.8 min on 32 vCPUs (AMD EPYC).", "Together these used 10 vCPU-hours."]}}